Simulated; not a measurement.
{"material": "monolayer GaS on CoSi₂(110)", "family": "contacts to monolayer semiconductors", "design": {"channel": "GaS", "contact": "CoSi2", "face": "(110)"}, "system": "monolayer GaS on CoSi₂(110)", "channel": "GaS", "contact": "CoSi₂", "contact_structure": "fluorite", "contact_face": "(110)", "method": "One unstrained sheet on a slab of the contact, relaxed in r²SCAN+rVV10 by our DFT code, with 0.1 eV of Gaussian smearing, from a structure that the learned potential PET-MAD had chosen and relaxed. The free sheet's HSE06 band edges, with spin–orbit shifts from r²SCAN in VASP, are placed by the electrostatic potential at the sheet's innermost atoms. The values are the cells' weighted mean.", "check_against_measurements": {"summary": "Against published spectra of 18 monolayers on clean conductors (such as those of Bruix et al.), hole barriers were 0.20 eV off (root mean square, and 0.64 at worst), and the change from one channel to another 0.13 eV off, while three monolayer transistors' electron barriers (Xing et al. and Liu et al.) were 0.16 to 0.63 eV under the calculated ones. The change from one contact to another is much less sure: in those spectra it was 0.23 eV off, no better than predicting no change (0.20), and in devices, mostly of thicker flakes that were calculated as one sheet, it was 0.34 eV off against 0.42, a gain that rests on one laboratory's series, with only 5 of 14 large calculated changes measured at half their size or more. One more measured contact gave no result, as its relaxation didn't settle. A later comparison, with one spectrum each of MoSSe, WSSe, PtTe₂, phosphorene, arsenene and PbI₂ (such as that of Sakano et al.), was worse: their hole barriers were 0.38 eV off (0.73 for phosphorene), and a change of channel 0.41 eV, against 0.73 for predicting none. Beyond those, only the dichalcogenides of Mo and W, PtSe₂, InSe and GaSe were compared. The other properties, the metallic compounds and most of the other contacts weren't.", "properties": {"electron barrier": {"bar": "missed, with an error of 0.23 eV in a change of contact in spectra, against 0.20 for predicting no change, though it met the bar in devices and, over all the spectra, for a change of channel", "least_change_taken_as_resolved": "0.45 eV"}, "hole barrier": {"bar": "missed, with an error of 0.23 eV in a change of contact in spectra, against 0.20 for predicting no change, though it met the bar in devices and, over all the spectra, for a change of channel", "least_change_taken_as_resolved": "0.45 eV"}}, "failed": {"a barrier's change between two contacts, against spectra": "an error in a change of 0.23 eV, against a bar of 0.40 and 0.20 for predicting no change, though it beat that against devices"}}, "limits": "This is an ideal, clean and static contact to an undoped sheet, unlike a metal that is evaporated straight onto one. The free sheet's edges are moved rigidly, which leaves out the contact's screening of the gap and the mixing of their states. Barriers read from transistors can be far lower. Only pure Fe, Co and Ni have spin, and no charge density wave is looked for, though a contact's free top layer can relax into one. The sheet can shift one thin slab's work function by up to about 0.3 eV.", "caution": "Some of these results are doubtful; see the notes after them.", "definitions": "The electron barrier is the sheet's conduction edge less the Fermi level, and the hole barrier the Fermi level less its valence edge. The spacing is between the two facing planes of atoms. The work of separation parts the two without letting either relax.", "free_sheet": {"structure": "GaSe type", "lattice_A": [3.576, 3.576], "ionisation_energy_eV": 6.808, "electron_affinity_eV": 3.534}, "values": {"electron_barrier_eV": 0.69, "hole_barrier_eV": 2.584, "work_function_of_slab_underside_eV": 5.06, "vacuum_level_change_on_adding_sheet_eV": -0.821, "rigid_work_of_separation_J_per_m2": 0.478, "spacing_between_outer_planes_A": 2.658}, "cells": [{"contact_thickness": "5 planes", "contact_strains": [0.0427, -0.0222], "area_A2": 121.81, "weight": 0.5, "values": {"electron_barrier_eV": 0.676, "hole_barrier_eV": 2.599, "work_function_of_slab_underside_eV": 5.067, "vacuum_level_change_on_adding_sheet_eV": -0.841, "rigid_work_of_separation_J_per_m2": 0.472, "spacing_between_outer_planes_A": 2.649}, "largest_force_eV_per_A": 0.022, "structure_from_learned_potential": {"cell_A": [[-1.788, 9.291, 0.0], [-12.516, -3.097, 0.0], [0.0, 0.0, 28.77]], "symbols": ["Ga", "Ga", "S", "S", "Ga", "Ga", "S", "S", "Ga", "Ga", "S", "S", "Ga", "Ga", "S", "S", "Ga", "Ga", "S", "S", "Ga", "Ga", "S", "S", "Ga", "Ga", "S", "S", "Ga", "Ga", "S", "S", "Ga", "Ga", "S", "S", "Ga", "Ga", "S", "S", "Ga", "Ga", "S", "S", "Si", "Si", "Si", "Si", "Si", "Si", "Co", "Co", "Co", "Co", "Co", "Co", "Si", "Si", "Si", "Si", "Si", "Si", "Si", "Si", "Si", "Si", "Si", "Si", "Co", "Co", "Co", "Co", "Co", "Co", "Si", "Si", "Si", "Si", "Si", "Si", "Si", "Si", "Si", "Si", "Si", "Si", "Co", "Co", "Co", "Co", "Co", "Co", "Si", "Si", "Si", "Si", "Si", "Si", "Si", "Si", "Si", "Si", "Si", "Si", "Co", "Co", "Co", "Co", "Co", "Co", "Si", "Si", "Si", "Si", "Si", "Si", "Si", "Si", "Si", "Si", "Si", "Si", "Co", "Co", "Co", "Co", "Co", "Co", "Si", "Si", "Si", "Si", "Si", "Si"], "positions_A": [[-15.732, 4.992, 20.659], [-15.706, 4.97, 18.206], [-15.756, 7.069, 21.719], [-15.74, 7.051, 17.183], [-17.554, 8.111, 20.668], [-17.561, 8.057, 18.214], [-17.514, 10.165, 21.769], [-17.488, 10.048, 16.96], [-12.217, 5.068, 20.624], [-12.241, 5.118, 18.138], [-12.178, 7.111, 21.744], [-12.216, 7.203, 16.958], [-13.964, 8.122, 20.664], [-13.961, 8.144, 18.22], [-13.988, 10.196, 21.717], [-13.953, 10.221, 17.175], [-15.779, 11.226, 20.627], [-15.798, 11.208, 18.15], [-15.739, 13.275, 21.745], [-15.742, 13.26, 16.967], [-8.606, 5.037, 20.742], [-8.614, 5.05, 18.333], [-8.65, 7.13, 21.75], [-8.624, 7.098, 17.218], [-10.431, 8.177, 20.622], [-10.443, 8.251, 18.116], [-10.391, 10.203, 21.77], [-10.447, 10.375, 16.958], [-12.175, 11.237, 20.699], [-12.186, 11.282, 18.265], [-12.226, 13.315, 21.744], [-12.192, 13.356, 17.218], [-4.983, 4.973, 20.659], [-4.935, 4.944, 18.192], [-5.005, 7.049, 21.741], [-5.016, 7.042, 17.202], [-6.808, 8.111, 20.73], [-6.812, 8.073, 18.309], [-6.823, 10.192, 21.766], [-6.788, 10.061, 17.073], [-8.608, 11.188, 20.637], [-8.589, 11.208, 18.141], [-8.583, 13.257, 21.734], [-8.604, 13.342, 17.174], [-3.24, 5.696, 14.391], [-9.471, 4.051, 14.43], [-4.736, 2.109, 14.405], [0.056, -0.029, 14.385], [-10.96, 0.451, 14.405], [-7.997, 7.725, 14.422], [-9.054, 1.718, 14.644], [-2.856, 3.429, 14.672], [-10.563, -1.849, 14.687], [-7.595, 5.395, 14.496], [-4.341, -0.188, 14.554], [-1.348, 6.985, 14.696], [-11.961, 5.168, 14.379], [-5.729, 6.762, 14.429], [-0.951, 4.694, 14.389], [-8.668, -0.552, 14.39], [-7.195, 3.082, 14.405], [-2.45, 1.11, 14.416], [-3.129, -0.774, 12.66], [-9.387, -2.323, 12.66], [-6.407, 4.903, 12.66], [-1.639, 2.839, 12.66], [-12.665, 3.355, 12.66], [-7.897, 1.29, 12.66], [-10.728, 4.645, 12.638], [-4.47, 6.194, 12.638], [-12.218, 1.032, 12.638], [-7.45, -1.032, 12.638], [-5.96, 2.581, 12.638], [-1.192, 0.516, 12.638], [-11.771, -1.29, 12.66], [-5.513, 0.258, 12.66], [-2.533, 7.484, 12.66], [-10.281, 2.323, 12.66], [-8.791, 5.936, 12.66], [-4.023, 3.871, 12.66], [-4.768, 2.065, 10.751], [-11.026, 0.516, 10.751], [-8.046, 7.742, 10.751], [-3.278, 5.678, 10.751], [-14.304, 6.194, 10.751], [-9.536, 4.129, 10.751], [-10.579, -1.806, 10.76], [-4.321, -0.258, 10.76], [-1.341, 6.968, 10.76], [-9.089, 1.806, 10.76], [-7.599, 5.42, 10.76], [-2.831, 3.355, 10.76], [-0.894, 4.645, 10.751], [-7.152, 3.097, 10.751], [-2.384, 1.032, 10.751], [-11.92, 5.161, 10.751], [-8.642, -0.516, 10.751], [-5.662, 6.71, 10.751], [-6.407, 4.903, 8.84], [-12.665, 3.355, 8.84], [-7.897, 1.29, 8.84], [-3.129, -0.774, 8.84], [-1.639, 2.839, 8.84], [-9.387, -2.323, 8.84], [-12.218, 1.032, 8.9], [-5.96, 2.581, 8.9], [-1.192, 0.516, 8.9], [-10.728, 4.645, 8.9], [-7.45, -1.032, 8.9], [-4.47, 6.194, 8.9], [-2.533, 7.484, 8.84], [-8.791, 5.936, 8.84], [-4.023, 3.871, 8.84], [-11.771, -1.29, 8.84], [-10.281, 2.323, 8.84], [-5.513, 0.258, 8.84], [-6.258, -1.548, 7.035], [0.0, 0.0, 7.035], [-9.536, 4.129, 7.035], [-4.768, 2.065, 7.035], [-3.278, 5.678, 7.035], [-11.026, 0.516, 7.035], [-1.341, 6.968, 7.0], [-7.599, 5.42, 7.0], [-2.831, 3.355, 7.0], [-10.579, -1.806, 7.0], [-9.089, 1.806, 7.0], [-4.321, -0.258, 7.0], [-2.384, 1.032, 7.035], [-8.642, -0.516, 7.035], [-5.662, 6.71, 7.035], [-13.41, 1.548, 7.035], [-11.92, 5.161, 7.035], [-7.152, 3.097, 7.035]]}, "structure_after_dft": {"cell_A": [[-1.788, 9.291, 0.0], [-12.516, -3.097, 0.0], [0.0, 0.0, 28.77]], "symbols": ["Ga", "Ga", "S", "S", "Ga", "Ga", "S", "S", "Ga", "Ga", "S", "S", "Ga", "Ga", "S", "S", "Ga", "Ga", "S", "S", "Ga", "Ga", "S", "S", "Ga", "Ga", "S", "S", "Ga", "Ga", "S", "S", "Ga", "Ga", "S", "S", "Ga", "Ga", "S", "S", "Ga", "Ga", "S", "S", "Si", "Si", "Si", "Si", "Si", "Si", "Co", "Co", "Co", "Co", "Co", "Co", "Si", "Si", "Si", "Si", "Si", "Si", "Si", "Si", "Si", "Si", "Si", "Si", "Co", "Co", "Co", "Co", "Co", "Co", "Si", "Si", "Si", "Si", "Si", "Si", "Si", "Si", "Si", "Si", "Si", "Si", "Co", "Co", "Co", "Co", "Co", "Co", "Si", "Si", "Si", "Si", "Si", "Si", "Si", "Si", "Si", "Si", "Si", "Si", "Co", "Co", "Co", "Co", "Co", "Co", "Si", "Si", "Si", "Si", "Si", "Si", "Si", "Si", "Si", "Si", "Si", "Si", "Co", "Co", "Co", "Co", "Co", "Co", "Si", "Si", "Si", "Si", "Si", "Si"], "positions_A": [[-15.734, 4.999, 20.654], [-15.708, 4.978, 18.213], [-15.744, 7.068, 21.718], [-15.747, 7.048, 17.158], [-17.54, 8.105, 20.671], [-17.548, 8.063, 18.232], [-17.504, 10.16, 21.761], [-17.498, 10.049, 16.988], [-12.207, 5.065, 20.612], [-12.249, 5.095, 18.148], [-12.181, 7.115, 21.705], [-12.222, 7.176, 16.974], [-13.973, 8.128, 20.642], [-13.97, 8.139, 18.206], [-13.989, 10.192, 21.706], [-13.956, 10.215, 17.152], [-15.773, 11.22, 20.622], [-15.793, 11.196, 18.165], [-15.735, 13.272, 21.718], [-15.751, 13.246, 16.988], [-8.621, 5.034, 20.75], [-8.634, 5.042, 18.35], [-8.658, 7.133, 21.745], [-8.626, 7.09, 17.26], [-10.426, 8.183, 20.602], [-10.465, 8.237, 18.126], [-10.404, 10.209, 21.746], [-10.449, 10.359, 16.986], [-12.19, 11.252, 20.686], [-12.194, 11.28, 18.259], [-12.238, 13.314, 21.755], [-12.197, 13.35, 17.201], [-4.979, 4.979, 20.669], [-4.941, 4.943, 18.223], [-4.994, 7.05, 21.746], [-5.02, 7.037, 17.228], [-6.803, 8.103, 20.739], [-6.809, 8.074, 18.331], [-6.814, 10.192, 21.759], [-6.8, 10.073, 17.132], [-8.607, 11.196, 20.644], [-8.61, 11.2, 18.184], [-8.585, 13.265, 21.73], [-8.619, 13.333, 17.231], [-3.253, 5.702, 14.384], [-9.447, 4.032, 14.411], [-4.78, 2.115, 14.435], [0.053, -0.03, 14.379], [-10.94, 0.437, 14.39], [-8.021, 7.719, 14.438], [-9.048, 1.721, 14.61], [-2.86, 3.435, 14.643], [-10.562, -1.859, 14.66], [-7.594, 5.402, 14.48], [-4.339, -0.201, 14.519], [-1.35, 6.986, 14.671], [-11.959, 5.163, 14.375], [-5.743, 6.785, 14.411], [-0.956, 4.696, 14.384], [-8.63, -0.573, 14.415], [-7.151, 3.088, 14.435], [-2.478, 1.127, 14.398], [-3.129, -0.774, 12.652], [-9.387, -2.323, 12.652], [-6.407, 4.903, 12.652], [-1.639, 2.839, 12.652], [-12.665, 3.355, 12.652], [-7.897, 1.29, 12.652], [-10.728, 4.645, 12.63], [-4.47, 6.194, 12.63], [-12.218, 1.032, 12.63], [-7.45, -1.032, 12.63], [-5.96, 2.581, 12.63], [-1.192, 0.516, 12.63], [-11.771, -1.29, 12.652], [-5.513, 0.258, 12.652], [-2.533, 7.484, 12.652], [-10.281, 2.323, 12.652], [-8.791, 5.936, 12.652], [-4.023, 3.871, 12.652], [-4.768, 2.065, 10.748], [-11.026, 0.516, 10.748], [-8.046, 7.742, 10.748], [-3.278, 5.678, 10.748], [-14.304, 6.194, 10.748], [-9.536, 4.129, 10.748], [-10.579, -1.806, 10.766], [-4.321, -0.258, 10.766], [-1.341, 6.968, 10.766], [-9.089, 1.806, 10.766], [-7.599, 5.42, 10.766], [-2.831, 3.355, 10.766], [-0.894, 4.645, 10.748], [-7.152, 3.097, 10.748], [-2.384, 1.032, 10.748], [-11.92, 5.161, 10.748], [-8.642, -0.516, 10.748], [-5.662, 6.71, 10.748], [-6.407, 4.903, 8.847], [-12.665, 3.355, 8.847], [-7.897, 1.29, 8.847], [-3.129, -0.774, 8.847], [-1.639, 2.839, 8.847], [-9.387, -2.323, 8.847], [-12.218, 1.032, 8.905], [-5.96, 2.581, 8.905], [-1.192, 0.516, 8.905], [-10.728, 4.645, 8.905], [-7.45, -1.032, 8.905], [-4.47, 6.194, 8.905], [-2.533, 7.484, 8.847], [-8.791, 5.936, 8.847], [-4.023, 3.871, 8.847], [-11.771, -1.29, 8.847], [-10.281, 2.323, 8.847], [-5.513, 0.258, 8.847], [-6.258, -1.548, 7.032], [0.0, 0.0, 7.032], [-9.536, 4.129, 7.032], [-4.768, 2.065, 7.032], [-3.278, 5.678, 7.032], [-11.026, 0.516, 7.032], [-1.341, 6.968, 6.996], [-7.599, 5.42, 6.996], [-2.831, 3.355, 6.996], [-10.579, -1.806, 6.996], [-9.089, 1.806, 6.996], [-4.321, -0.258, 6.996], [-2.384, 1.032, 7.032], [-8.642, -0.516, 7.032], [-5.662, 6.71, 7.032], [-13.41, 1.548, 7.032], [-11.92, 5.161, 7.032], [-7.152, 3.097, 7.032]]}}, {"contact_thickness": "6 planes", "contact_strains": [0.0427, -0.0222], "area_A2": 121.81, "weight": 0.5, "values": {"electron_barrier_eV": 0.704, "hole_barrier_eV": 2.57, "work_function_of_slab_underside_eV": 5.053, "vacuum_level_change_on_adding_sheet_eV": -0.8, "rigid_work_of_separation_J_per_m2": 0.485, "spacing_between_outer_planes_A": 2.666}, "largest_force_eV_per_A": 0.016, "structure_from_learned_potential": {"cell_A": [[-1.788, 9.291, 0.0], [-12.516, -3.097, 0.0], [0.0, 0.0, 30.687]], "symbols": ["Ga", "Ga", "S", "S", "Ga", "Ga", "S", "S", "Ga", "Ga", "S", "S", "Ga", "Ga", "S", "S", "Ga", "Ga", "S", "S", "Ga", "Ga", "S", "S", "Ga", "Ga", "S", "S", "Ga", "Ga", "S", "S", "Ga", "Ga", "S", "S", "Ga", "Ga", "S", "S", "Ga", "Ga", "S", "S", "Si", "Si", "Si", "Si", "Si", "Si", "Co", "Co", "Co", "Co", "Co", "Co", "Si", "Si", "Si", "Si", "Si", "Si", "Si", "Si", "Si", "Si", "Si", "Si", "Co", "Co", "Co", "Co", "Co", "Co", "Si", "Si", "Si", "Si", "Si", "Si", "Si", "Si", "Si", "Si", "Si", "Si", "Co", "Co", "Co", "Co", "Co", "Co", "Si", "Si", "Si", "Si", "Si", "Si", "Si", "Si", "Si", "Si", "Si", "Si", "Co", "Co", "Co", "Co", "Co", "Co", "Si", "Si", "Si", "Si", "Si", "Si", "Si", "Si", "Si", "Si", "Si", "Si", "Co", "Co", "Co", "Co", "Co", "Co", "Si", "Si", "Si", "Si", "Si", "Si", "Co", "Co", "Co", "Co", "Co", "Co", "Si", "Si", "Si", "Si", "Si", "Si", "Si", "Si", "Si", "Si", "Si", "Si"], "positions_A": [[-15.716, 4.979, 22.581], [-15.689, 4.96, 20.13], [-15.743, 7.058, 23.636], [-15.722, 7.041, 19.109], [-17.542, 8.099, 22.581], [-17.547, 8.045, 20.127], [-17.5, 10.152, 23.687], [-17.476, 10.038, 18.879], [-12.206, 5.058, 22.545], [-12.23, 5.107, 20.056], [-12.163, 7.1, 23.666], [-12.205, 7.192, 18.873], [-13.948, 8.11, 22.585], [-13.945, 8.132, 20.144], [-13.976, 10.185, 23.635], [-13.941, 10.21, 19.105], [-15.767, 11.217, 22.547], [-15.786, 11.201, 20.07], [-15.725, 13.263, 23.671], [-15.731, 13.25, 18.884], [-8.593, 5.022, 22.666], [-8.604, 5.034, 20.258], [-8.637, 7.117, 23.668], [-8.608, 7.078, 19.144], [-10.418, 8.162, 22.536], [-10.429, 8.234, 20.029], [-10.373, 10.191, 23.681], [-10.438, 10.363, 18.877], [-12.161, 11.226, 22.62], [-12.174, 11.269, 20.189], [-12.215, 13.303, 23.665], [-12.181, 13.341, 19.146], [-4.969, 4.96, 22.577], [-4.922, 4.934, 20.112], [-4.992, 7.035, 23.659], [-4.999, 7.034, 19.13], [-6.795, 8.099, 22.647], [-6.796, 8.061, 20.229], [-6.808, 10.181, 23.683], [-6.768, 10.041, 18.979], [-8.59, 11.176, 22.546], [-8.571, 11.196, 20.045], [-8.568, 13.241, 23.65], [-8.594, 13.336, 19.093], [-3.256, 5.702, 16.301], [-9.478, 4.057, 16.335], [-4.755, 2.119, 16.315], [0.049, -0.026, 16.29], [-10.964, 0.454, 16.309], [-8.011, 7.737, 16.329], [-9.054, 1.717, 16.561], [-2.856, 3.43, 16.59], [-10.563, -1.85, 16.603], [-7.594, 5.397, 16.42], [-4.343, -0.182, 16.484], [-1.347, 6.985, 16.612], [-11.948, 5.162, 16.288], [-5.72, 6.759, 16.334], [-0.946, 4.691, 16.291], [-8.649, -0.56, 16.303], [-7.18, 3.074, 16.315], [-2.447, 1.108, 16.317], [-3.129, -0.774, 14.584], [-9.387, -2.323, 14.584], [-6.407, 4.903, 14.584], [-1.639, 2.839, 14.584], [-12.665, 3.355, 14.584], [-7.897, 1.29, 14.584], [-10.728, 4.645, 14.52], [-4.47, 6.194, 14.52], [-12.218, 1.032, 14.52], [-7.45, -1.032, 14.52], [-5.96, 2.581, 14.52], [-1.192, 0.516, 14.52], [-11.771, -1.29, 14.584], [-5.513, 0.258, 14.584], [-2.533, 7.484, 14.584], [-10.281, 2.323, 14.584], [-8.791, 5.936, 14.584], [-4.023, 3.871, 14.584], [-4.768, 2.065, 12.623], [-11.026, 0.516, 12.623], [-8.046, 7.742, 12.623], [-3.278, 5.678, 12.623], [-14.304, 6.194, 12.623], [-9.536, 4.129, 12.623], [-10.579, -1.806, 12.706], [-4.321, -0.258, 12.706], [-1.341, 6.968, 12.706], [-9.089, 1.806, 12.706], [-7.599, 5.42, 12.706], [-2.831, 3.355, 12.706], [-0.894, 4.645, 12.623], [-7.152, 3.097, 12.623], [-2.384, 1.032, 12.623], [-11.92, 5.161, 12.623], [-8.642, -0.516, 12.623], [-5.662, 6.71, 12.623], [-6.407, 4.903, 10.804], [-12.665, 3.355, 10.804], [-7.897, 1.29, 10.804], [-3.129, -0.774, 10.804], [-1.639, 2.839, 10.804], [-9.387, -2.323, 10.804], [-12.218, 1.032, 10.727], [-5.96, 2.581, 10.727], [-1.192, 0.516, 10.727], [-10.728, 4.645, 10.727], [-7.45, -1.032, 10.727], [-4.47, 6.194, 10.727], [-2.533, 7.484, 10.804], [-8.791, 5.936, 10.804], [-4.023, 3.871, 10.804], [-11.771, -1.29, 10.804], [-10.281, 2.323, 10.804], [-5.513, 0.258, 10.804], [-6.258, -1.548, 8.836], [0.0, 0.0, 8.836], [-9.536, 4.129, 8.836], [-4.768, 2.065, 8.836], [-3.278, 5.678, 8.836], [-11.026, 0.516, 8.836], [-1.341, 6.968, 8.93], [-7.599, 5.42, 8.93], [-2.831, 3.355, 8.93], [-10.579, -1.806, 8.93], [-9.089, 1.806, 8.93], [-4.321, -0.258, 8.93], [-2.384, 1.032, 8.836], [-8.642, -0.516, 8.836], [-5.662, 6.71, 8.836], [-13.41, 1.548, 8.836], [-11.92, 5.161, 8.836], [-7.152, 3.097, 8.836], [-1.192, 0.516, 7.0], [-7.45, -1.032, 7.0], [-4.47, 6.194, 7.0], [-12.218, 1.032, 7.0], [-10.728, 4.645, 7.0], [-5.96, 2.581, 7.0], [-4.023, 3.871, 7.055], [-10.281, 2.323, 7.055], [-5.513, 0.258, 7.055], [-2.533, 7.484, 7.055], [-11.771, -1.29, 7.055], [-8.791, 5.936, 7.055], [-7.897, 1.29, 7.055], [-1.639, 2.839, 7.055], [-9.387, -2.323, 7.055], [-6.407, 4.903, 7.055], [-3.129, -0.774, 7.055], [-12.665, 3.355, 7.055]]}, "structure_after_dft": {"cell_A": [[-1.788, 9.291, 0.0], [-12.516, -3.097, 0.0], [0.0, 0.0, 30.687]], "symbols": ["Ga", "Ga", "S", "S", "Ga", "Ga", "S", "S", "Ga", "Ga", "S", "S", "Ga", "Ga", "S", "S", "Ga", "Ga", "S", "S", "Ga", "Ga", "S", "S", "Ga", "Ga", "S", "S", "Ga", "Ga", "S", "S", "Ga", "Ga", "S", "S", "Ga", "Ga", "S", "S", "Ga", "Ga", "S", "S", "Si", "Si", "Si", "Si", "Si", "Si", "Co", "Co", "Co", "Co", "Co", "Co", "Si", "Si", "Si", "Si", "Si", "Si", "Si", "Si", "Si", "Si", "Si", "Si", "Co", "Co", "Co", "Co", "Co", "Co", "Si", "Si", "Si", "Si", "Si", "Si", "Si", "Si", "Si", "Si", "Si", "Si", "Co", "Co", "Co", "Co", "Co", "Co", "Si", "Si", "Si", "Si", "Si", "Si", "Si", "Si", "Si", "Si", "Si", "Si", "Co", "Co", "Co", "Co", "Co", "Co", "Si", "Si", "Si", "Si", "Si", "Si", "Si", "Si", "Si", "Si", "Si", "Si", "Co", "Co", "Co", "Co", "Co", "Co", "Si", "Si", "Si", "Si", "Si", "Si", "Co", "Co", "Co", "Co", "Co", "Co", "Si", "Si", "Si", "Si", "Si", "Si", "Si", "Si", "Si", "Si", "Si", "Si"], "positions_A": [[-15.718, 4.984, 22.581], [-15.694, 4.965, 20.142], [-15.734, 7.057, 23.636], [-15.728, 7.036, 19.091], [-17.53, 8.092, 22.588], [-17.536, 8.05, 20.147], [-17.492, 10.145, 23.682], [-17.488, 10.041, 18.91], [-12.2, 5.052, 22.538], [-12.238, 5.082, 20.072], [-12.166, 7.102, 23.632], [-12.21, 7.164, 18.894], [-13.957, 8.113, 22.566], [-13.953, 8.127, 20.132], [-13.979, 10.178, 23.628], [-13.944, 10.204, 19.084], [-15.763, 11.209, 22.545], [-15.781, 11.186, 20.086], [-15.722, 13.257, 23.649], [-15.741, 13.237, 18.91], [-8.608, 5.016, 22.683], [-8.618, 5.028, 20.287], [-8.648, 7.119, 23.671], [-8.607, 7.07, 19.193], [-10.414, 8.168, 22.522], [-10.447, 8.22, 20.042], [-10.383, 10.196, 23.663], [-10.44, 10.345, 18.907], [-12.176, 11.233, 22.612], [-12.179, 11.266, 20.188], [-12.231, 13.296, 23.678], [-12.184, 13.337, 19.143], [-4.966, 4.963, 22.589], [-4.933, 4.932, 20.142], [-4.983, 7.035, 23.667], [-5.008, 7.031, 19.163], [-6.794, 8.091, 22.666], [-6.795, 8.066, 20.261], [-6.802, 10.181, 23.682], [-6.779, 10.052, 19.039], [-8.589, 11.182, 22.553], [-8.591, 11.191, 20.085], [-8.568, 13.246, 23.654], [-8.613, 13.33, 19.148], [-3.273, 5.709, 16.295], [-9.458, 4.038, 16.316], [-4.794, 2.125, 16.337], [0.049, -0.028, 16.279], [-10.939, 0.435, 16.289], [-8.037, 7.731, 16.34], [-9.052, 1.721, 16.525], [-2.857, 3.437, 16.566], [-10.563, -1.864, 16.579], [-7.595, 5.404, 16.398], [-4.338, -0.197, 16.444], [-1.349, 6.985, 16.592], [-11.944, 5.155, 16.281], [-5.73, 6.778, 16.314], [-0.956, 4.694, 16.281], [-8.61, -0.581, 16.325], [-7.142, 3.08, 16.332], [-2.474, 1.126, 16.297], [-3.129, -0.774, 14.567], [-9.387, -2.323, 14.567], [-6.407, 4.903, 14.567], [-1.639, 2.839, 14.567], [-12.665, 3.355, 14.567], [-7.897, 1.29, 14.567], [-10.728, 4.645, 14.516], [-4.47, 6.194, 14.516], [-12.218, 1.032, 14.516], [-7.45, -1.032, 14.516], [-5.96, 2.581, 14.516], [-1.192, 0.516, 14.516], [-11.771, -1.29, 14.567], [-5.513, 0.258, 14.567], [-2.533, 7.484, 14.567], [-10.281, 2.323, 14.567], [-8.791, 5.936, 14.567], [-4.023, 3.871, 14.567], [-4.768, 2.065, 12.626], [-11.026, 0.516, 12.626], [-8.046, 7.742, 12.626], [-3.278, 5.678, 12.626], [-14.304, 6.194, 12.626], [-9.536, 4.129, 12.626], [-10.579, -1.806, 12.689], [-4.321, -0.258, 12.689], [-1.341, 6.968, 12.689], [-9.089, 1.806, 12.689], [-7.599, 5.42, 12.689], [-2.831, 3.355, 12.689], [-0.894, 4.645, 12.626], [-7.152, 3.097, 12.626], [-2.384, 1.032, 12.626], [-11.92, 5.161, 12.626], [-8.642, -0.516, 12.626], [-5.662, 6.71, 12.626], [-6.407, 4.903, 10.791], [-12.665, 3.355, 10.791], [-7.897, 1.29, 10.791], [-3.129, -0.774, 10.791], [-1.639, 2.839, 10.791], [-9.387, -2.323, 10.791], [-12.218, 1.032, 10.748], [-5.96, 2.581, 10.748], [-1.192, 0.516, 10.748], [-10.728, 4.645, 10.748], [-7.45, -1.032, 10.748], [-4.47, 6.194, 10.748], [-2.533, 7.484, 10.791], [-8.791, 5.936, 10.791], [-4.023, 3.871, 10.791], [-11.771, -1.29, 10.791], [-10.281, 2.323, 10.791], [-5.513, 0.258, 10.791], [-6.258, -1.548, 8.849], [0.0, 0.0, 8.849], [-9.536, 4.129, 8.849], [-4.768, 2.065, 8.849], [-3.278, 5.678, 8.849], [-11.026, 0.516, 8.849], [-1.341, 6.968, 8.922], [-7.599, 5.42, 8.922], [-2.831, 3.355, 8.922], [-10.579, -1.806, 8.922], [-9.089, 1.806, 8.922], [-4.321, -0.258, 8.922], [-2.384, 1.032, 8.849], [-8.642, -0.516, 8.849], [-5.662, 6.71, 8.849], [-13.41, 1.548, 8.849], [-11.92, 5.161, 8.849], [-7.152, 3.097, 8.849], [-1.192, 0.516, 6.996], [-7.45, -1.032, 6.996], [-4.47, 6.194, 6.996], [-12.218, 1.032, 6.996], [-10.728, 4.645, 6.996], [-5.96, 2.581, 6.996], [-4.023, 3.871, 7.055], [-10.281, 2.323, 7.055], [-5.513, 0.258, 7.055], [-2.533, 7.484, 7.055], [-11.771, -1.29, 7.055], [-8.791, 5.936, 7.055], [-7.897, 1.29, 7.055], [-1.639, 2.839, 7.055], [-9.387, -2.323, 7.055], [-6.407, 4.903, 7.055], [-3.129, -0.774, 7.055], [-12.665, 3.355, 7.055]]}}], "notes_on_the_results": {"notes": ["some of the sheet's atoms lie about a bond's length from the contact's, so mixed states may lie in its gap"]}, "run_times": ["starting structure from the learned potential PET-MAD, 2 runs (134 to 152 atoms): 66 to 83 s each on 16 vCPUs (Intel Xeon).", "r²SCAN+rVV10 relaxation in our DFT code, 2 runs (134 to 152 atoms): 284 to 462 s each on 60 vCPUs (AMD EPYC, Intel Xeon).", "r²SCAN+rVV10 single point in our DFT code, 2 runs (134 to 152 atoms): 163 to 195 s each on 60 vCPUs (AMD EPYC).", "r²SCAN+rVV10 single points on the whole and its two parts in our DFT code, 2 runs (134 to 152 atoms): 183 to 376 s each on 60 vCPUs (AMD EPYC, Intel Xeon)."]}